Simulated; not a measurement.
{"film": "amorphous SiOₓ with x = 1.75", "gas": "H₂O", "method": "Plane-wave PAW DFT in VASP 6.6.1, at Γ, in fixed periodic cells with one neutral molecule or atom of the gas. The learned potential PET-MAD-S 1.6, with D3, proposed the sites and paths, and chose the optimiser's steps. Any structure here was then relaxed on r²SCAN+rVV10's own forces, with a cutoff of 400 eV and VASP's standard PAW datasets for most non-metals. Those settings also gave the vibrations, and leave multiple bonds such as N₂'s about 1% too long. Energies are single points at those structures, with more accurate datasets and a cutoff of 600 eV, in r²SCAN+rVV10, rev-vdW-DF2, PBE0-D3(BJ) and r²SCAN. The last lacks long-range dispersion, and any of them may prefer another site or path than the first's. Spin is assumed to be absent. Energies have no zero-point or thermal term, unless they say so.", "cells": "The film is modelled by 5 periodic cells, with no surface, which were chosen from 12 for a low energy and a wide gap. Each was built from chosen groups, with no dangling bond, by Wooten, Winer and Weaire's bond switching on our own rough springs, at a chosen 2.2 g/cm³, so its chemistry is assumed, and a deposited film has more defects. The learned potential PET-MAD-S 1.6 then relaxed each, with or without a brief anneal, and kept whichever of 30 or more local disturbances lowered it, and r²SCAN+rVV10 relaxed it to zero stress. This case tried 5 of them, with their atoms relaxed again in VASP.", "check_against_measurements": "This case has no verdict of its own. r²SCAN+rVV10's medians, with zero-point energy, were compared with measurements by marks that were set beforehand. For He, Ne, H₂, O₂, Ar and N₂ in plain, melt-quenched amorphous SiO₂ they're 0.07 eV from silica glass's heats of solution on average, and five bind too strongly. That passes the mark of 0.1 eV, but is 64% of their mean size, so it shows little more than that they're small. SiO₂ of ordinary density that was built by bond switching does the same.", "known_errors": "These are in r²SCAN+rVV10, with percentages of the values' mean size. A case's cells scatter by 0.12 eV (33%) on average, as a standard deviation, so a median of five is itself rough. In cells of 22 films, nearly all of light elements, eight k-points, relaxing at the final settings, or single points in a second code (our DFT code) each moved the value by at most 0.006 eV (under 2%) on average, as did eight copies of the cell with one molecule, in the learned potential. A harder search from another seed found a site more than 0.05 eV lower in 1 of 30 cells, by 0.38 eV (57% of that one).", "film_alone": {"atoms_in_a_cell": {"Si": 40, "O": 70}, "density_g_per_cm3": 2.25, "median_gap_at_Γ_eV": {"r²SCAN+rVV10": 4.66, "rev-vdW-DF2": 4.25, "PBE0-D3(BJ)": 6.37, "r²SCAN": 4.71}}, "definitions": "A cell's energy of solution is that of moving one molecule or atom from the vacuum to the lowest site found in that cell, and is negative where it binds. The gas has to stay whole, with no new covalent bond, though it may bind to a metal's ion, and H₂O, NH₃, HF and H₂ to any cation. The potential relaxed it from dozens of starts in each cell, and r²SCAN+rVV10 from the lowest few of those. A real film also has rare sites that cells so small lack, which could hold the first of a gas more tightly. The gas's vibrations are harmonic, with the film held. One whose force constant is negative or under 0.05 eV/Å² is listed as soft, and is raised to that wherever it's used. The film's strain energy is that of its atoms as they stand, with the gas taken away, minus the relaxed film's. Two of the film's atoms count as bonded up to 0.33 Å beyond their covalent radii's sum, but not a metal to a metal, Si or Ge, nor two cations that only share an edge. A bond is listed as broken or made only if their distance also changes by more than 0.5 Å.", "cells_with_a_value": 5, "free_gas_in_r²SCAN+rVV10": {"bonds_Å": [0.964, 0.965], "wavenumbers_per_cm": [1610, 3790, 3910]}, "median_energy_of_solution_eV": {"r²SCAN+rVV10": -0.63, "rev-vdW-DF2": -0.51, "PBE0-D3(BJ)": -0.52, "r²SCAN": -0.42}, "methods_with_dispersion_agree": {"on_the_sign": true, "spread_eV": 0.12, "as_a_percent_of_r²SCAN+rVV10's": 19}, "r²SCAN+rVV10's_median_with_the_gas's_zero-point_energy_eV": -0.54, "by_cell": {"cell 1": {"energy_above_the_free_gas_eV": {"r²SCAN+rVV10": -0.52, "rev-vdW-DF2": -0.42, "PBE0-D3(BJ)": -0.42, "r²SCAN": -0.33}, "r²SCAN+rVV10": {"zero-point_energy_above_the_free_gas's_eV": 0.09, "gas's_wavenumbers_per_cm": [110, 140, 180, 230, 430, 480, 1610, 3710, 3810], "gas's_bonds_Å": [0.968, 0.971], "nearest_contacts_Å": "H···O 2.13, H···O 2.27, H···O 2.35, H···O 2.73, O···Si 2.79, H···Si 2.84", "gas's_Bader_charge": 0.01, "from_its_centre_to_the_untouched_film's_nearest_atom_Å": 2.84, "film's_largest_move_Å": "O 0.11", "film's_strain_energy_eV": 0.08, "film's_bonds_changed": "none", "gas's_atoms_from_its_centre_Å": "O -0.07 0.01 0.01; H 0.40 0.14 -0.83; H 0.63 -0.25 0.63", "film's_atoms_within_4_Å_of_that_centre": "Si -0.57 2.60 0.91; O 0.40 1.75 -2.23; O 2.82 -0.71 0.22; O 0.84 2.27 1.67; O -1.74 1.74 1.63; O -3.01 -0.10 0.20; O 1.76 -1.22 -2.17; Si -0.60 2.74 -1.39; Si 2.54 -1.88 -0.88; O 1.57 -2.88 -0.06; Si -2.87 0.61 1.64; O -2.36 -2.81 0.04; Si -3.34 -1.57 -0.44; O -2.55 -0.58 2.70; O -2.10 2.52 -1.99"}}, "cell 2": {"energy_above_the_free_gas_eV": {"r²SCAN+rVV10": -0.63, "rev-vdW-DF2": -0.53, "PBE0-D3(BJ)": -0.53, "r²SCAN": -0.42}, "r²SCAN+rVV10": {"zero-point_energy_above_the_free_gas's_eV": 0.08, "gas's_wavenumbers_per_cm": [80, 130, 160, 330, 380, 450, 1620, 3690, 3810], "gas's_bonds_Å": [0.969, 0.971], "nearest_contacts_Å": "H···O 2.11, H···O 2.57, H···O 2.64, H···O 2.76, H···O 2.84, H···O 2.89", "gas's_Bader_charge": 0.0, "from_its_centre_to_the_untouched_film's_nearest_atom_Å": 2.82, "film's_largest_move_Å": "O 0.07", "film's_strain_energy_eV": 0.05, "film's_bonds_changed": "none", "gas's_atoms_from_its_centre_Å": "O -0.01 0.07 0.01; H -0.68 -0.62 -0.15; H 0.83 -0.42 0.06", "film's_atoms_within_4_Å_of_that_centre": "O 1.73 2.16 0.83; O -2.42 1.57 0.62; O -1.07 -1.87 2.06; O 2.61 -1.54 -0.18; Si -1.46 1.94 1.89; O -0.18 3.11 -0.67; O 0.60 -3.13 0.51; Si 1.43 2.88 -0.59; Si 0.80 2.48 2.14; O -1.64 0.66 2.90; O 1.97 2.11 -1.89; Si -0.99 -0.76 3.25; O -2.64 -1.86 -1.41; Si 2.08 -3.09 -0.17; O 0.58 -0.64 3.63; Si -0.36 -3.30 1.80; O 1.73 -0.05 -3.44; O -0.56 1.14 -3.71"}}, "cell 3": {"energy_above_the_free_gas_eV": {"r²SCAN+rVV10": -0.7, "rev-vdW-DF2": -0.58, "PBE0-D3(BJ)": -0.59, "r²SCAN": -0.5}, "r²SCAN+rVV10": {"zero-point_energy_above_the_free_gas's_eV": 0.1, "gas's_wavenumbers_per_cm": [150, 190, 220, 390, 410, 470, 1590, 3680, 3780], "gas's_bonds_Å": [0.97, 0.971], "nearest_contacts_Å": "H···O 2.06, H···O 2.06, O···Si 2.62, H···O 2.74, H···Si 2.76, O···O 2.79", "gas's_Bader_charge": 0.0, "from_its_centre_to_the_untouched_film's_nearest_atom_Å": 2.71, "film's_largest_move_Å": "O 0.10", "film's_strain_energy_eV": 0.09, "film's_bonds_changed": "none", "gas's_atoms_from_its_centre_Å": "O 0.00 0.06 0.02; H -0.60 -0.27 -0.66; H 0.53 -0.69 0.34", "film's_atoms_within_4_Å_of_that_centre": "Si 1.55 2.05 -0.67; O 2.42 1.37 0.55; O 1.49 1.19 -2.09; O -2.58 -0.02 -1.17; O 2.16 -1.00 1.57; O -1.47 -1.37 2.09; O -1.75 2.41 -0.41; Si -0.39 3.04 0.24; Si 2.37 0.58 1.96; Si -2.89 1.28 -0.23; Si -2.10 0.08 2.49; O 1.13 1.01 2.90; O -2.97 0.73 1.28; Si -0.39 1.60 2.98; O -0.47 2.81 1.87; O -2.12 -2.51 -1.92; O -1.64 -3.43 0.48; Si -3.18 -1.29 -1.99; Si -1.72 -2.97 2.03"}}, "cell 4": {"energy_above_the_free_gas_eV": {"r²SCAN+rVV10": -0.64, "rev-vdW-DF2": -0.51, "PBE0-D3(BJ)": -0.52, "r²SCAN": -0.44}, "r²SCAN+rVV10": {"zero-point_energy_above_the_free_gas's_eV": 0.1, "gas's_wavenumbers_per_cm": [130, 140, 230, 280, 460, 580, 1630, 3670, 3740], "gas's_bonds_Å": [0.972, 0.973], "nearest_contacts_Å": "H···O 1.90, H···O 2.19, H···O 2.38, H···Si 2.72, H···O 2.72, H···O 2.79", "gas's_Bader_charge": 0.0, "from_its_centre_to_the_untouched_film's_nearest_atom_Å": 2.71, "film's_largest_move_Å": "O 0.12", "film's_strain_energy_eV": 0.08, "film's_bonds_changed": "none", "gas's_atoms_from_its_centre_Å": "O -0.01 -0.06 0.04; H -0.67 0.38 -0.52; H 0.77 0.52 -0.07", "film's_atoms_within_4_Å_of_that_centre": "O -1.32 1.54 -1.88; O -0.21 2.46 1.58; O 1.94 -1.97 0.97; O 2.91 0.20 -0.38; O -0.46 -1.94 2.21; Si 0.00 1.29 2.73; Si 2.63 -1.43 -0.41; O 1.12 2.29 -1.63; Si -1.34 -0.65 2.67; O 1.56 0.79 2.59; O -0.05 -1.49 -2.84; Si 0.71 -2.85 1.59; O -2.76 -0.53 1.83; Si 1.22 -2.28 -2.14; Si -0.23 2.62 -2.45; O 0.05 -3.82 0.47; Si -2.69 1.05 -2.62"}}, "cell 5": {"energy_above_the_free_gas_eV": {"r²SCAN+rVV10": -0.61, "rev-vdW-DF2": -0.49, "PBE0-D3(BJ)": -0.49, "r²SCAN": -0.41}, "r²SCAN+rVV10": {"zero-point_energy_above_the_free_gas's_eV": 0.1, "gas's_wavenumbers_per_cm": [100, 170, 240, 420, 440, 550, 1610, 3660, 3760], "gas's_bonds_Å": [0.97, 0.972], "nearest_contacts_Å": "H···O 1.88, H···O 2.11, H···O 2.63, O···O 2.70, H···Si 2.82, H···Si 2.87", "gas's_Bader_charge": 0.0, "from_its_centre_to_the_untouched_film's_nearest_atom_Å": 2.5, "film's_largest_move_Å": "O 0.25", "film's_strain_energy_eV": 0.09, "film's_bonds_changed": "none", "gas's_atoms_from_its_centre_Å": "O -0.02 -0.05 -0.03; H 0.09 0.02 0.93; H 0.21 0.81 -0.41", "film's_atoms_within_4_Å_of_that_centre": "O -0.47 0.52 2.65; O 0.02 -0.89 -2.60; O -0.88 2.60 -0.70; O 1.70 -2.02 1.32; O -2.54 -1.18 0.97; Si -1.46 -1.46 -2.20; Si -2.91 -0.60 -0.55; O 2.07 -1.96 -1.27; Si -2.21 2.22 0.24; Si 1.62 -1.07 -2.54; O -3.01 1.03 -0.53; Si 1.55 -2.90 -0.04; Si -1.74 1.55 2.43; O 2.32 0.39 -2.65; O -1.31 -2.96 -1.58; Si -0.59 -3.73 -0.33; O -1.33 -3.50 1.10; Si -2.42 -2.56 1.85; Si 0.46 0.16 3.96"}}}, "run_times": ["r²SCAN+rVV10 relaxation and vibrations of the free gas, in VASP (3 atoms): 507 s on 16 vCPUs (Intel Xeon).", "single points in r²SCAN+rVV10, then rev-vdW-DF2, then r²SCAN, then PBE0-D3(BJ), in VASP, 16 runs (3 to 113 atoms): 158 to 1,982 s each on 16 vCPUs (AMD EPYC, Intel Xeon).", "r²SCAN+rVV10 relaxation of the film alone, in VASP, 8 runs (110 atoms): 211 to 558 s each on 16 vCPUs (AMD EPYC, Intel Xeon).", "the search for sites and paths with the learned potential PET-MAD-S 1.6, 5 runs (113 atoms): 2,470 to 10,122 s each on 16 vCPUs (AMD EPYC).", "r²SCAN+rVV10 relaxation of the gas at a site, in VASP, 20 runs (113 atoms): 156 to 688 s each on 16 vCPUs (AMD EPYC, Intel Xeon).", "r²SCAN+rVV10 search for the saddle at a top, in VASP, 34 runs (113 atoms): 349 to 1,640 s each on 16 vCPUs (AMD EPYC, Intel Xeon).", "r²SCAN+rVV10 relaxations from both sides of the highest top, in VASP, 5 runs (113 atoms): 1,368 to 2,745 s each on 16 vCPUs (AMD EPYC, Intel Xeon).", "single points in r²SCAN+rVV10, in VASP, 10 runs (110 atoms): 220 to 373 s each on 16 vCPUs (AMD EPYC, Intel Xeon).", "r²SCAN+rVV10 vibrations of the gas in the held film, in VASP, 10 runs (113 atoms): 918 to 1,609 s each on 16 vCPUs (AMD EPYC, Intel Xeon)."]}